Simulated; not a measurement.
{"formula": "CaTi2Rh3", "space_group": "P4/mmm", "property": "electric field gradients and quadrupole couplings", "method": {"name": "r²SCAN", "program": "dft", "known_error": "In our tests on 74 crystals, 83 quadrupole couplings of various elements lay typically 10% from the measured ones, and within 25% four times in five, though small ones can be far off."}, "notes": ["The gradients are for atoms at rest. Vzz is the tensor's principal value of largest size. A coupling is the size of eQVzz/h, for the isotope's tabulated quadrupole moment Q (Stone, IAEA, INDC(NDS)-0833, 2021). A site's number counts its element's sites in the structure's order."], "caution": "Some of these results are doubtful; see the notes after them.", "structure": {"cell": {"a": 3.089, "c": 10.41}, "sites": [["Ca", "1a", 0, 0, 0], ["Ti", "2g", 0, 0, 0.3429], ["Rh", "1d", 0.5, 0.5, 0.5], ["Rh", "2h", 0.5, 0.5, 0.2154]], "relaxed_in": "r²SCAN", "starting_structure": "a calculated one from the Alexandria database"}, "values": {"sites": {"Ca": {"Vzz_1e21_V_per_m2": -4.65, "asymmetry": 0.0, "isotope": "43Ca", "quadrupole_coupling_size_MHz": 4.59, "highest_NQR_line_MHz": 0.984}, "Ti": {"Vzz_1e21_V_per_m2": 0.33, "asymmetry": 0.0, "Vzz_axis": "along c", "isotope": "49Ti", "quadrupole_coupling_size_MHz": 1.96, "highest_NQR_line_MHz": 0.419}, "Rh1": {"Vzz_1e21_V_per_m2": -2.11, "asymmetry": 0.0}, "Rh2": {"Vzz_1e21_V_per_m2": -3.08, "asymmetry": 0.0}}}, "ground_state": {"method": "r²SCAN", "program": "dft", "energy_above_hull_meV_per_atom": 0, "magnetic_order": "none"}, "notes_on_the_results": {"notes": ["At Ca, Rh1 and Rh2, a coarser mesh of k-points may change the gradient by up to a quarter, or by 0.04 × 10²¹ V/m² where it is small."]}, "run_times": {"this_property": ["r²SCAN single point with electric field gradients (6 atoms, 3,920 k-points): 12 s on 16 vCPUs (AMD EPYC).", "r²SCAN single point with electric field gradients (6 atoms, 1,800 k-points): 17 s on 4 vCPUs (AMD EPYC).", "Together these used 4.3 vCPU-minutes."]}}